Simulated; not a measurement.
{"formula": "Cu2HfTe2Se", "space_group": "C2/m", "property": "point defect", "of": {"defect": "Mg on Cu's site", "site": ["Cu", "4i", 0.0451, 0, 0.1569]}, "method": {"name": "HSE06 supercell at one k-point, with the atoms held where r²SCAN left them after a search in PBEsol, and corrected for its size", "program": "VASP 6.6.1, with our DFT code for the band gap and the permittivities, and pydefect 0.10.1 for the correction"}, "notes": ["Charges from +1 to −1 were calculated, in a supercell of 48 atoms whose images lie 10.8 Å apart. There, at one mean-value k-point, away from Γ, VASP relaxed eleven defect structures with PBEsol, and then, with r²SCAN, the best at each charge that the defect held. A relaxation stops, often at its first step in the second functional, once it is predicted to gain under 4 meV more in the first or 8 meV in the second, and that gain is counted. One that runs out of steps may have up to 50 meV left. The size correction (after Kumagai and Oba) uses a static permittivity of 11 to 20 by axis. Of two sites it is on the one that is lowest at a charge of +1, by 0.25 eV in PBEsol. Its other charges were started only there, and on another site its levels may differ.", "Only the nearest neighbours are listed, so longer bonds may be left out.", "A shallow level's depth isn't the hybrid's own, since the model takes its mass and permittivity from the study in r²SCAN.", "The remaining notes are on the crystal's structure and ground state.", "r²SCAN puts Cu's and Ag's filled d levels too high, so such a compound's gap is typically 0.6 to 1.1 eV too narrow, and can close."], "caution": "Some of these results are doubtful; see the notes after them.", "structure": {"cell": {"a": 19.885, "b": 4.021, "c": 7.238, "beta": 98.39}, "sites": [["Cu", "4i", 0.0451, 0, 0.1569], ["Cu", "4i", 0.287, 0, 0.5761], ["Hf", "4i", 0.3579, 0, 0.9488], ["Te", "4i", 0.2498, 0, 0.2166], ["Te", "4i", 0.419, 0, 0.6294], ["Se", "4i", 0.083, 0, 0.854]], "relaxed_in": "r²SCAN", "starting_structure": "a calculated one from the Open Quantum Materials Database"}, "values": {"host_band_gap_eV": 0.89, "stable_charges": [1, 0], "transition_levels": [{"charges": "+1/0", "above_valence_band_eV": 0.82, "below_conduction_band_eV": 0.07, "kind": "shallow donor"}]}, "ground_state": {"method": "r²SCAN", "program": "our DFT code", "energy_above_hull_meV_per_atom": 14, "magnetic_order": "none"}, "notes_on_the_results": {"notes": ["VASP then ran HSE06 on two of the defect's structures and on the perfect cell, with the atoms held. Those are the states that were stable in r²SCAN or might become so, and the hybrid hasn't tested any other charge. The valence-band top is the perfect cell's highest level, moved by r²SCAN's step from its k-point to the true top, and the gap of 0.9 eV is HSE06's by our DFT code. These values leave out spin–orbit coupling, which narrows the ground state's gap by 0.09 eV.", "As the Fermi level rises through the gap, the defect's charge goes from +1 to 0. (+1/0) is shallow: no deeper state of its electron was found, and a hydrogen-like model with a calculated band mass of 1 free-electron masses binds it by roughly 0.068 eV. No negative state was found to be stable in the gap.", "Counting from the valence-band top, the study from r²SCAN's energies, in the same gap, has (+1/0) shallow, about 0.068 eV from the conduction-band bottom by a hydrogen-like model.", "At a charge of +1, it has 2 Se at 2.50 to 2.64 Å, 2 Te at 2.67 Å and 1 Cu at 2.88 Å, where Cu had 2 Se at 2.42 to 2.54 Å, 2 Te at 2.57 Å and 1 Cu at 2.68 Å, and lies 0.5 Å off the site.", "At a charge of −1 the extra electrons spread widely from each of the search's usual starting structures that settled in PBEsol, whose conduction band lies too low. So four distorted starting structures were relaxed again at a k-point where that band lies 0.06 eV higher. None gave a settled structure with those electrons localised in the gap. A DX centre isn't ruled out."], "on_the_method": {"known_error": "Twenty donors' levels were 0.13 eV from measured ones on average, but the eight deeper than 0.1 eV were 0.3 off and the worst 1.2."}}, "run_times": {"this_property": ["Our DFT code, r²SCAN single point (12 atoms, 36 k-points): 14 s on 4 vCPUs (AMD EPYC).", "Our DFT code, HSE06 single point with band energies (12 atoms, 64 k-points, bands at 4 k-points): 6.8 min on 16 vCPUs (AMD EPYC).", "Our DFT code, HSE06 single point (12 atoms, 64 k-points): 3.2 min on 16 vCPUs (AMD EPYC).", "Our DFT code, r²SCAN single point with band energies (12 atoms, 80 k-points, bands at 4 k-points): 19 s on 4 vCPUs (AMD EPYC).", "Our DFT code, r²SCAN DFPT Γ-point phonons, permittivity and Born charges with their ground state (12 atoms, 135 k-points, 375-point k-mesh for the density and further k-points of its own for the field's response): 5.8 min on 16 vCPUs (AMD EPYC).", "pydefect, finite-size charge corrections, 12 runs: 2 to 3 s each on 4 vCPUs, summing to 26 s.", "Its runs, timed or not, include those on the perfect crystal, and the semilocal search for the defect's structures."]}}